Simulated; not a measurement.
{"material": "amorphous SiO₂/largely crystalline HfO₂ with an oxide layer of 50% Al and 50% Ca, at 3.6×10¹⁴ cations/cm²", "family": "thinner and thicker dipole layers between amorphous silica and largely crystalline hafnia", "design": {"dopant": "Al", "codopant": "Ca", "share": 50, "cations": 4}, "added_cations_1e14_per_cm2": {"Al": 1.81, "Ca": 1.81}, "method": "Learned potentials made this structure. NEP89 quenched the two films, and PET-MAD relaxed them, and then, with every mass set to 25 u, melted the middle of the stack at 5000 K, held it at 3200 K for 4.5 ps, cooled it to 1400 K in 9 ps and then to 100 K, and relaxed it. r²SCAN at 500 eV (PAW, Γ point, dipole correction) then relaxed it for up to 12 steps, towards 0.12 eV/Å. Atoms tagged 0 stayed where the potentials put them, and those tagged 2 moved as one body. The undoped stacks' and crystalline oxides' values were calculated beforehand in the DFT code, with the same PAW files. A threshold shift is the vacuum step of a blank, which is the same stack with a layer of HfO₂, less this stack's. The blank's layer has as many cations as this one. What HSE06 adds to the blank is taken from a blank with eight. No cell was tested for whether bonds still join the silica to the hafnia.", "check_against_measurements": "At this dose the method failed its check. With La, Al and Y, mean shifts from the blank were 0.165 V off, where predicting no shift gives 0.166, though the three came out in the measured order. From the stack with no layer, which wasn't the check's zero, they were 0.05 V off. The measured values were interpolated or scaled from other doses, and the other elements and quantities are unchecked at this one. Measured with Al alone, in other stacks: +40 mV for each 10¹⁴/cm² (Suarez-Segovia et al., IEEE Electron Device Letters), and +0.12 V for 0.56 nm of its oxide (Zheng et al., IEEE Transactions on Electron Devices, 2022). No measured shift was compared for Ca.", "limits": "There is no silicon channel, gate metal or fixed charge, and the layer was put at the interface by hand. The potentials have no explicit long-range electrostatics. PET-MAD's energies favour large dipoles more than r²SCAN's do, so it probably exaggerates differences between layers. The slab's free faces can set its gap. The melt's height is fixed by an assumed volume for each oxide, which the added thickness mostly repeats.", "note": "This is one small glass. Its step scatters from glass to glass by 0.6 to 1.2 V, depending on the layer, so only the mean of many is a prediction. A state's shares are as the DFT code divides it among the atoms, and another division would give other shares.", "zero_of_the_shifts": "The blank only adds HfO₂ to HfO₂, which should shift nothing, yet its vacuum step lies 0.21 ± 0.05 V from that of the stack with no layer, for an unknown cause. So the zero of these shifts is unsure by about that much, and those from the blank were mostly more negative than the measured ones.", "threshold_shift_of_all_cells_V": {"mean": -0.305, "standard_error": 0.076, "cells": 128, "mean_from_the_stack_with_no_layer": -0.091}, "r2SCAN": {"vacuum_step_hafnia_less_silica_eV": -1.25, "slab_gap_eV": 4.337, "highest_filled_state_shares": {"O": 0.95, "Si": 0.05, "Hf": 0.0, "Al": 0.0, "Ca": 0.0}, "lowest_empty_state_shares": {"O": 0.4, "Si": 0.0, "Hf": 0.6, "Al": 0.0, "Ca": 0.0}, "threshold_shift_V": 0.557, "largest_force_left_eV_per_angstrom": 0.019, "dopants": {"Al": {"effective_coordination_number": 4.44, "oxygen_bond_angstrom": 1.824, "share_of_its_oxygens_on_Si": 0.56, "share_of_its_oxygens_on_Hf": 0.44}, "Ca": {"effective_coordination_number": 5.27, "oxygen_bond_angstrom": 2.444, "share_of_its_oxygens_on_Si": 0.55, "share_of_its_oxygens_on_Hf": 0.64}}, "Si_O_Si_bridges": 43, "oxygens_on_one_Si": 10, "O_O_bonds": 0}, "structure_from_the_learned_potentials": {"cell_angstrom": [10.5, 10.5, 28.0], "elements": "O Si O O Si O O O O O O O Si Si O O Si Si O O Si O O O O O O Si Si O Si Si O Si Si Si O Si O O O Si Si O O O O O Si Si O O Si Si O O O O O O Si O O O O Si O O O O Si O O O O Hf O O Hf O O O O O O O Hf O O O O O O Hf O O O O Hf O O O Hf Hf O O Hf Hf O O O O O O O O Hf O Hf O Hf Hf O Hf O Hf O Hf O Hf Hf O Hf O O Hf O Hf Hf O O Hf O Hf Al O Al O Ca O O O Ca", "tags": "111010100010011100000100100111111011000101011111000100100001010010110010122222112211112221212122112212111122211111121222122221212111212122211211111111111", "positions_angstrom": [[0.537, 2.456, 11.855], [1.737, 6.68, 11.542], [6.91, 2.989, 11.555], [10.174, 3.996, 5.455], [4.688, 0.344, 13.489], [6.128, 1.006, 5.933], [4.911, 1.973, 9.708], [4.032, 7.667, 8.556], [0.287, 7.834, 7.771], [8.171, 8.088, 8.121], [4.088, 9.291, 13.527], [9.475, 1.37, 5.846], [5.433, 10.312, 6.827], [4.015, 3.377, 9.57], [9.8, 8.684, 10.133], [10.39, 9.869, 12.509], [9.619, 8.668, 8.521], [2.504, 10.096, 7.089], [2.319, 4.42, 5.834], [2.261, 8.677, 6.287], [0.765, 8.012, 6.227], [6.922, 7.1, 10.148], [1.303, 0.606, 6.716], [10.314, 9.224, 5.616], [8.361, 7.866, 12.202], [5.412, 8.695, 6.51], [7.575, 3.194, 5.757], [0.888, 2.787, 15.132], [4.194, 8.242, 12.272], [4.93, 4.474, 10.433], [7.021, 7.03, 11.748], [7.188, 1.434, 11.874], [10.406, 4.094, 9.962], [4.936, 7.294, 7.252], [5.847, 4.186, 11.77], [1.145, 3.621, 10.933], [6.409, 2.52, 8.059], [6.594, 1.3, 9.121], [6.242, 6.45, 7.699], [2.532, 3.125, 10.233], [8.523, 5.543, 8.679], [9.822, 8.518, 11.759], [10.264, 0.127, 6.5], [7.538, 0.902, 10.322], [0.268, 1.442, 14.419], [3.02, 7.105, 12.552], [6.812, 5.472, 12.144], [5.706, 7.753, 12.349], [9.132, 2.937, 6.164], [0.816, 5.0, 6.087], [6.099, 10.469, 8.31], [2.014, 7.396, 10.106], [6.217, 2.586, 6.434], [9.75, 4.507, 8.553], [0.118, 4.153, 15.512], [9.269, 3.171, 7.768], [0.504, 5.069, 7.685], [4.152, 6.164, 6.376], [0.719, 6.55, 5.523], [3.857, 8.99, 10.873], [3.755, 4.588, 6.606], [1.587, 5.079, 11.653], [2.544, 9.824, 8.681], [3.454, 4.271, 8.17], [0.414, 7.369, 12.16], [7.463, 6.754, 8.692], [3.363, 1.215, 13.294], [5.914, 0.558, 12.435], [3.888, 0.28, 6.686], [4.923, 3.544, 6.108], [3.072, 8.508, 9.523], [9.679, 10.195, 7.963], [3.843, 0.806, 18.772], [2.708, 2.538, 20.525], [10.482, 2.53, 20.72], [4.112, 7.78, 21.015], [2.74, 0.781, 22.476], [7.992, 0.782, 22.476], [7.705, 2.584, 18.419], [3.805, 9.509, 16.877], [10.476, 6.026, 20.724], [7.986, 4.281, 22.49], [1.292, 0.831, 18.717], [6.647, 4.335, 18.682], [2.178, 3.403, 14.369], [3.527, 6.359, 16.88], [9.359, 4.277, 21.015], [2.736, 4.278, 22.485], [0.301, 0.775, 22.534], [9.074, 7.827, 18.843], [2.699, 6.024, 20.528], [4.483, 4.578, 15.334], [7.949, 6.024, 20.53], [5.172, 4.318, 17.165], [7.959, 2.54, 20.529], [10.482, 9.525, 20.716], [6.612, 0.777, 18.565], [6.295, 9.43, 16.853], [1.45, 2.529, 22.107], [7.989, 7.778, 22.48], [3.815, 7.837, 18.932], [5.547, 7.784, 22.545], [5.111, 7.809, 17.343], [10.337, 7.875, 16.931], [1.295, 7.686, 18.331], [1.284, 4.394, 18.007], [4.112, 4.281, 21.014], [6.701, 2.532, 22.112], [5.228, 9.529, 20.723], [3.82, 2.451, 16.76], [9.096, 9.565, 16.85], [6.548, 7.79, 18.778], [5.185, 0.943, 14.946], [3.798, 4.269, 18.78], [6.302, 2.614, 16.874], [0.297, 7.778, 22.54], [4.068, 2.824, 14.497], [5.552, 0.781, 22.537], [9.364, 7.776, 21.012], [5.545, 4.281, 22.544], [7.71, 9.491, 18.407], [4.118, 0.783, 21.011], [2.737, 7.778, 22.482], [6.696, 6.03, 22.115], [5.233, 2.533, 20.722], [5.198, 0.736, 17.083], [5.225, 6.032, 20.729], [2.451, 9.569, 18.352], [2.706, 9.528, 20.527], [2.443, 6.023, 18.476], [7.784, 6.066, 18.418], [9.249, 2.571, 17.088], [1.448, 9.525, 22.107], [9.347, 6.017, 17.009], [7.958, 9.528, 20.528], [2.485, 2.508, 18.288], [0.294, 4.276, 22.541], [9.369, 0.777, 21.01], [6.699, 9.53, 22.109], [1.297, 2.092, 16.581], [9.088, 0.711, 18.905], [1.445, 6.025, 22.111], [0.895, 7.49, 15.314], [10.306, 0.767, 17.3], [10.066, 4.303, 17.236], [8.469, 1.261, 12.762], [10.188, 1.195, 12.737], [6.243, 6.118, 16.929], [1.609, 9.52, 14.489], [4.885, 3.679, 12.935], [1.102, 9.729, 16.747], [9.14, 4.317, 18.871], [2.275, 5.682, 14.925]]}, "structure_after_r2SCAN": {"cell_angstrom": [10.5, 10.5, 28.0], "elements": "O Si O O Si O O O O O O O Si Si O O Si Si O O Si O O O O O O Si Si O Si Si O Si Si Si O Si O O O Si Si O O O O O Si Si O O Si Si O O O O O O Si O O O O Si O O O O Si O O O O Hf O O Hf O O O O O O O Hf O O O O O O Hf O O O O Hf O O O Hf Hf O O Hf Hf O O O O O O O O Hf O Hf O Hf Hf O Hf O Hf O Hf O Hf Hf O Hf O O Hf O Hf Hf O O Hf O Hf Al O Al O Ca O O O Ca", "tags": "111010100010011100000100100111111011000101011111000100100001010010110010122222112211112221212122112212111122211111121222122221212111212122211211111111111", "positions_angstrom": [[0.509, 2.556, 11.855], [1.738, 6.798, 11.538], [6.99, 3.105, 11.395], [10.174, 3.996, 5.455], [4.629, 0.585, 13.422], [6.128, 1.006, 5.933], [4.908, 2.012, 9.714], [4.032, 7.667, 8.556], [0.287, 7.834, 7.771], [8.171, 8.088, 8.121], [4.15, 9.475, 13.484], [9.475, 1.37, 5.846], [5.433, 10.312, 6.827], [4.029, 3.426, 9.573], [9.807, 8.715, 10.131], [10.335, 10.032, 12.469], [9.619, 8.668, 8.521], [2.504, 10.096, 7.089], [2.319, 4.42, 5.834], [2.261, 8.677, 6.287], [0.765, 8.012, 6.227], [6.93, 7.146, 10.144], [1.303, 0.606, 6.716], [10.314, 9.224, 5.616], [8.373, 7.955, 12.207], [5.412, 8.695, 6.51], [7.575, 3.194, 5.757], [0.759, 3.243, 14.896], [4.234, 8.367, 12.27], [4.976, 4.56, 10.352], [7.042, 7.115, 11.744], [7.151, 1.555, 11.817], [10.414, 4.146, 9.965], [4.936, 7.294, 7.252], [5.913, 4.278, 11.669], [1.154, 3.716, 10.949], [6.409, 2.52, 8.059], [6.594, 1.3, 9.121], [6.242, 6.45, 7.699], [2.561, 3.222, 10.294], [8.523, 5.543, 8.679], [9.825, 8.636, 11.764], [10.264, 0.127, 6.5], [7.543, 0.919, 10.318], [0.065, 1.826, 14.405], [3.031, 7.244, 12.546], [6.84, 5.554, 12.134], [5.728, 7.836, 12.362], [9.132, 2.937, 6.164], [0.816, 5.0, 6.087], [6.099, 10.469, 8.31], [2.018, 7.468, 10.098], [6.217, 2.586, 6.434], [9.75, 4.507, 8.553], [0.06, 4.665, 15.219], [9.269, 3.171, 7.768], [0.504, 5.069, 7.685], [4.152, 6.164, 6.376], [0.719, 6.55, 5.523], [3.903, 9.054, 10.844], [3.755, 4.588, 6.606], [1.567, 5.202, 11.642], [2.544, 9.824, 8.681], [3.454, 4.271, 8.17], [0.441, 7.51, 12.176], [7.463, 6.754, 8.692], [3.19, 1.305, 13.349], [5.803, 0.763, 12.317], [3.888, 0.28, 6.686], [4.923, 3.544, 6.108], [3.102, 8.54, 9.518], [9.679, 10.195, 7.963], [3.742, 1.333, 18.536], [2.606, 3.104, 20.255], [10.381, 3.096, 20.45], [4.011, 8.345, 20.745], [2.639, 1.347, 22.206], [7.89, 1.348, 22.207], [7.606, 3.152, 18.143], [3.672, 10.034, 16.588], [10.374, 6.592, 20.454], [7.884, 4.847, 22.221], [1.187, 1.378, 18.456], [6.542, 4.907, 18.399], [2.063, 3.718, 14.071], [3.519, 6.816, 16.636], [9.257, 4.843, 20.746], [2.634, 4.844, 22.216], [0.2, 1.341, 22.265], [8.991, 8.381, 18.573], [2.598, 6.59, 20.258], [4.317, 4.978, 15.03], [7.848, 6.59, 20.26], [5.064, 4.918, 16.874], [7.857, 3.106, 20.26], [10.381, 10.091, 20.446], [6.53, 1.338, 18.343], [6.194, 9.983, 16.639], [1.348, 3.095, 21.838], [7.887, 8.343, 22.211], [3.727, 8.387, 18.656], [5.446, 8.35, 22.275], [5.034, 8.351, 17.082], [10.257, 8.417, 16.682], [1.209, 8.222, 18.093], [1.19, 4.976, 17.718], [4.011, 4.847, 20.745], [6.599, 3.098, 21.842], [5.127, 10.095, 20.454], [3.715, 2.915, 16.522], [8.995, 10.102, 16.575], [6.462, 8.32, 18.508], [5.175, 1.334, 14.78], [3.706, 4.812, 18.512], [6.18, 3.163, 16.628], [0.196, 8.344, 22.27], [3.94, 3.142, 14.357], [5.45, 1.347, 22.268], [9.262, 8.341, 20.742], [5.443, 4.847, 22.274], [7.637, 10.045, 18.142], [4.016, 1.348, 20.742], [2.635, 8.343, 22.213], [6.594, 6.596, 21.846], [5.132, 3.099, 20.452], [5.12, 1.278, 16.897], [5.124, 6.598, 20.459], [2.346, 10.114, 18.106], [2.605, 10.094, 20.257], [2.366, 6.573, 18.212], [7.697, 6.615, 18.138], [9.149, 3.149, 16.816], [1.347, 10.091, 21.838], [9.258, 6.558, 16.729], [7.857, 10.094, 20.258], [2.383, 3.042, 18.051], [0.193, 4.842, 22.272], [9.267, 1.343, 20.74], [6.597, 10.095, 21.84], [1.206, 2.667, 16.376], [8.998, 1.272, 18.615], [1.343, 6.591, 21.842], [0.932, 7.94, 15.19], [10.2, 1.314, 16.991], [9.981, 4.859, 16.952], [8.372, 1.368, 12.782], [10.091, 1.343, 12.727], [6.175, 6.67, 16.621], [1.831, 9.948, 14.451], [4.951, 3.701, 12.802], [0.995, 10.254, 16.529], [9.045, 4.881, 18.598], [2.158, 6.06, 14.71]]}, "run_times": ["melt and quench of 2 cells with the learned potential PET-MAD, 64 runs (153 atoms): 3,004 to 7,152 s each on 4 vCPUs (AMD EPYC).", "r²SCAN relaxation, 128 runs (153 atoms): 80 to 699 s each on 16 vCPUs (AMD EPYC, Intel Xeon).", "HSE06 single point, 4 runs (153 atoms): 375 to 753 s each on 16 vCPUs (AMD EPYC, Intel Xeon)."]}